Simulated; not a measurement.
{"formula": "ScMg2Ga6", "space_group": "P6/mmm", "property": "Bader charges", "method": {"name": "r²SCAN, with Bader's analysis of the density", "program": "our DFT code", "known_error": "In our tests on over 100 crystals, our DFT code's and VASP's mean charges of an element differed by 0.01 e in the median, and by about 0.3 e at most, in perchlorates, where our DFT code's match a calculation with all the electrons."}, "notes": ["A Bader charge is not an oxidation state: in a salt it's usually smaller, and in an alloy it also counts how the atoms share the space.", "Our own script averages the atoms' charges, and gives any maximum of the density on a bond between two like atoms of a non-metal or metalloid to those atoms.", "Electrons between the atoms, as in an electride, count as an atom's unless the density has a maximum there."], "structure": {"cell": {"a": 7.659, "c": 3.147}, "sites": [["Sc", "1a", 0, 0, 0], ["Mg", "2c", "1/3", "2/3", 0], ["Ga", "6k", 0.3338, 0, 0.5]], "relaxed_in": "r²SCAN", "starting_structure": "a calculated one from the Alexandria database"}, "values": {"mean_charges_e": {"Sc": 1.34, "Mg": 1.57, "Ga": -0.75}, "mean_basin_volumes_Å3": {"Sc": 12.5, "Mg": 6.5, "Ga": 22.4}}, "ground_state": {"method": "r²SCAN", "program": "our DFT code", "energy_above_hull_meV_per_atom": 63, "magnetic_order": "none"}, "run_times": {"this_property": ["Our DFT code, r²SCAN single point with Bader charges (9 atoms, 784 k-points): 28 s on 4 vCPUs (AMD EPYC)."]}}